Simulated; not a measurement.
{"formula": "Sr2PaScSb4", "space_group": "P2/m", "property": "effective masses", "method": {"name": "r²SCAN+rVV10 without spin–orbit coupling or phonons, as the bare bands' conductivity masses, averaged over each edge's carriers at 300 K", "program": "The DFT code and BoltzTraP2 26.3.1", "known_error": "We have no test on f bands, whose masses depend strongly on the functional."}, "notes": ["A carrier's mass is the harmonic mean over directions.", "The distance to the next band is the least at one k-point, among the states within 0.1 eV of the edge.", "In reality an actinide's 5f bands are much changed by spin–orbit coupling and by correlation, which are left out, so the figures for any edge that is made of them are only a rough guide.", "The remaining notes are on the crystal's structure and ground state.", "Few compounds of Pa have been made, so a missing competing phase is likelier than usual.", "The ground state's two gaps alone don't show whether spin–orbit coupling has inverted the bands.", "With spin–orbit coupling a gap in r²SCAN+rVV10 is usually too narrow, unless the bands are inverted, so it needn't be nearer the real one than the gap without."], "caution": "Some of these results are doubtful; see the notes after them.", "values": {"electron_mass_mₑ": 0.5, "electron_masses_by_direction_mₑ": {"at 4° from [101]": 0.33, "along b": 0.41, "at 6° from [10−1]": 1.8}, "electron_density_of_states_mass_mₑ": 0.66, "effective_density_of_conduction_states_at_300_K_per_cm3": 1.3e+19, "conduction_bottom_at": "Γ", "distance_to_the_next_conduction_band_eV": 0.0, "hole_mass_mₑ": 0.71, "hole_masses_by_direction_mₑ": {"along [101]": 0.45, "along b": 0.64, "at 2° from [10−1]": 2.2}, "hole_density_of_states_mass_mₑ": 1.4, "effective_density_of_valence_states_at_300_K_per_cm3": 4.1e+19, "valence_top_at": "Γ", "distance_to_the_next_valence_band_eV": 0.0}, "structure": {"cell": {"a": 7.614, "b": 4.474, "c": 7.934, "beta": 108.94}, "sites": [["Sr", "1a", 0, 0, 0], ["Sr", "1e", 0.5, 0.5, 0], ["Pa", "1f", 0, 0.5, 0.5], ["Sc", "1g", 0.5, 0, 0.5], ["Sb", "2m", 0.2436, 0, 0.7187], ["Sb", "2n", 0.264, 0.5, 0.2853]], "relaxed_in": "r²SCAN+rVV10", "starting_structure": "a calculated one from the Alexandria database"}, "ground_state": {"method": "r²SCAN+rVV10", "program": "dft", "energy_above_hull_meV_per_atom": 21, "magnetic_order": "none"}, "notes_on_the_results": {"notes": ["Spin–orbit coupling may invert these bands, which would make these masses false.", "The remaining notes are on the crystal's structure and ground state.", "In r²SCAN+rVV10, a gap as narrow as this crystal's is often half the real one, or less."]}, "run_times": {"this_property": ["r²SCAN+rVV10 single point with band energies, 6 runs (8 atoms, 100 k-points): from 6 s (bands at 47 k-points) to 17 s (bands at 320 k-points) on 16 vCPUs, summing to 55 s.", "BoltzTraP2, band interpolation and Boltzmann transport (8 atoms, 8 bands, 632 irreducible k-points): 29 s on 4 vCPUs (Intel Xeon).", "Together these used 17 vCPU-minutes."]}}